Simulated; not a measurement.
{"formula": "Ba2CoMoO6", "space_group": "Fm-3m", "property": "dielectric response", "method": {"name": "r²SCAN+U (U = 2.3 eV on Co and 2.7 eV on Mo) finite displacements for the vibrations and the Born charges, by forces and Berry phases, and HSE06 perturbation theory for the electronic permittivity, at 0 K, in its magnetic order and averaged over that order's domains", "program": "dft", "known_error": "In our tests of this method on magnetic insulators in which HSE06 gave a value, most of them with a U, the electronic permittivity was typically 5% from the measured one (12 crystals, whose mean errors reached 10%), and the static one typically 7% (15, many measured at room temperature, whose mean errors reached 21%)."}, "notes": ["The indices and the reflectance, at normal incidence, hold well below the gap and above the vibrations, and the polarisability is by Clausius and Mossotti's relation.", "Tensors have x along a and y in the plane of a and b, and a Born tensor is that of the atom at its site's listed position, with a row for each direction of the field.", "The listed frequencies are harmonic, at Γ and transverse, with each degenerate set given once. Stability away from Γ wasn't calculated.", "The remaining notes are on the crystal's structure and ground state.", "In our tests on oxides, the gap in r²SCAN with a U missed measured ones by 0.5 eV on average, and was about as often too wide as too narrow.", "r²SCAN+U can choose the wrong magnetic order, or give one to a crystal that really has none."], "caution": "Some of these results are doubtful; see the notes after them.", "values": {"static_permittivity": 24.2, "electronic_permittivity": 4.94, "ionic_permittivity": 19.3, "refractive_index": 2.22, "principal_refractive_indices": [2.223, 2.223, 2.223], "birefringence": 0.0, "reflectance_below_the_gap": 0.144, "electronic_polarisability_Å3_per_formula_unit": 18.0, "static_permittivity_tensor": [[24.2, 0, 0], [0, 24.2, 0], [0, 0, 24.2]], "electronic_permittivity_tensor": [[4.94, 0, 0], [0, 4.94, 0], [0, 0, 4.94]], "born_charges_e": [{"site": "Ba", "mean": 2.83}, {"site": "Co", "mean": 2.89}, {"site": "Mo", "mean": 7.45}, {"site": "O", "mean": -2.67, "tensor": [[-4.31, 0, 0], [0, -1.84, 0], [0, 0, -1.84]]}], "infrared_active_frequencies_cm-1": [141, 208, 343, 555], "permittivity_that_each_adds": [4.88, 8.41, 4.37, 1.65], "other_optical_frequencies_cm-1": [120, 137, 267, 428, 500, 773], "highest_polar_longitudinal_frequency_cm-1": 708}, "structure": {"cell": {"a": 8.104}, "sites": [["Ba", "8c", 0.25, 0.25, 0.25], ["Co", "4a", 0, 0, 0], ["Mo", "4b", 0.5, 0.5, 0.5], ["O", "24e", 0.2623, 0, 0]], "relaxed_in": "r²SCAN+U (U = 2.3 eV on Co and 2.7 eV on Mo)", "starting_structure": "a measured one from the Crystallography Open Database"}, "ground_state": {"method": "r²SCAN+U", "program": "dft", "energy_above_hull_meV_per_atom": 0, "magnetic_order": "antiferromagnetic"}, "notes_on_the_results": {"notes": ["Perturbation theory here doesn't take r²SCAN with spin, so the electronic permittivity is HSE06's, on the same structure. The field's k-mesh was a little too coarse. So HSE06's response is corrected by half of the change that PBEsol+U shows from that mesh to a converged one, since HSE06's electronic permittivity changed by about that share in our tests. Uncorrected, the mean electronic permittivity is 4.88.", "Of the 19.3 that the ions add to the mean permittivity, 8.41 comes from the vibration at 208 cm⁻¹ (kinetic energy 71% Co and 26% O), 4.88 from that at 141 cm⁻¹ (48% Ba, 21% O, 17% Mo and 15% Co) and 4.37 from that at 343 cm⁻¹ (56% Mo and 41% O). The polar vibrations' mean frequency, weighted by what each adds and taken over inverse squares, is 200 cm⁻¹.", "The lowest optical vibration's kinetic energy is 100% Ba, and the highest one's 100% O.", "The structure's symmetry forbids piezoelectricity.", "For comparison, the crystal was relaxed again and calculated wholly in PBEsol, with a U of 3.32 eV on Co and 4.38 eV on Mo. Its volume there is 2.3% smaller. That gives a mean electronic permittivity of 5.97 and a static one of 26.1, with the lowest vibration at 116 cm⁻¹. That relaxation, and any run in PBEsol with phonons or Berry phases, count in this record's times, but not in its values."]}, "run_times": {"this_property": ["r²SCAN+U finite-difference Γ-point phonons with their ground state (20 atoms, 64 k-points, spin-polarised): 35 min on 16 vCPUs (AMD EPYC).", "r²SCAN+U single point with Berry-phase polarisation, 19 runs (20 atoms, 75 k-points, spin-polarised): 64 s to 2.9 min each on 16 vCPUs (AMD EPYC), summing to 37 min.", "HSE06 single point (20 atoms, 18 k-points, spin-polarised): 3.9 min on 16 vCPUs (AMD EPYC).", "HSE06 DFPT permittivity and Born charges with their ground state (20 atoms, 18 k-points, spin-polarised): 13 min on 32 vCPUs (AMD EPYC).", "PBEsol+U single point, 6 runs (20 atoms, spin-polarised): from 10 s (24 k-points, light settings) to 22 s (32 k-points) on 4 vCPUs (AMD EPYC), summing to 88 s.", "PBEsol+U single point (20 atoms, 160 k-points, spin-polarised): 16 s on 16 vCPUs (AMD EPYC).", "PBEsol+U search for the lowest filling of the orbitals, 3 runs (20 atoms, 15 k-points, spin-polarised, light settings): 5 to 76 s each on 4 vCPUs (AMD EPYC), summing to 89 s.", "PBEsol+U single point with band energies, 6 runs (20 atoms, 160 k-points, spin-polarised): from 14 s (bands at 17 k-points) to 29 s (bands at 91 k-points) on 16 vCPUs (AMD EPYC), summing to 2.1 min.", "PBEsol+U DFPT permittivity and Born charges with their ground state, 2 runs (20 atoms, spin-polarised): 63 s (18 k-points) and 4.2 min (64 k-points, 128-point k-mesh for the field's response in a reduced basis) on 16 vCPUs (AMD EPYC).", "PBEsol+U relaxation, 2 runs (20 atoms, spin-polarised): 14 s (32 k-points, 7 steps) and 20 s (160 k-points, 2 steps) on 16 vCPUs (AMD EPYC).", "PBEsol+U DFPT Γ-point phonons, permittivity and Born charges with their ground state (20 atoms, 64 k-points, 128-point k-mesh for the field's response in a reduced basis, spin-polarised): 31 min on 16 vCPUs (AMD EPYC).", "Together these used 38 vCPU-hours."]}}